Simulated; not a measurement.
{"formula": "Cd4CrPaO8", "space_group": "R3m", "property": "altermagnetism and spin splitting", "method": {"name": "r²SCAN+U (U = 1 eV on Cr)", "program": "dft", "known_error": "Its classing of a given order agreed with a second analysis for all 137 antiferromagnets in our tests, so it is as sure as the calculated order and structure."}, "notes": ["These values belong to the calculated collinear order, which may well not be the real one, and another order would have others.", "The values leave out spin–orbit coupling.", "The remaining notes are on the crystal's structure and ground state.", "Few compounds of Pa have been made, so a missing competing phase is likelier than usual.", "In our tests on oxides, the gap in r²SCAN with a U missed measured ones by 0.5 eV on average, and was about as often too wide as too narrow.", "r²SCAN+U can choose the wrong magnetic order, or give one to a crystal that really has none."], "caution": "The crystal's structure or ground state is in some doubt; see the notes after the results.", "values": {"is_altermagnet": false, "largest_spin_moment_within_a_sphere_μB": 2.43}, "structure": {"cell": {"a": 6.411, "c": 16.551}, "sites": [["Cd", "3a", 0, 0, 0], ["Cd", "9b", 0.1611, 0.8389, 0.203], ["Cr", "3a", 0, 0, 0.366], ["Pa", "3a", 0, 0, 0.7313], ["O", "3a", 0, 0, 0.1293], ["O", "3a", 0, 0, 0.6067], ["O", "9b", 0.1574, 0.8426, 0.4428], ["O", "9b", 0.1892, 0.8108, 0.9645]], "relaxed_in": "r²SCAN+U (U = 1 eV on Cr)", "starting_structure": "a calculated one from the Alexandria database"}, "ground_state": {"method": "r²SCAN+U", "program": "dft", "energy_above_hull_meV_per_atom": 225, "magnetic_order": "antiferromagnetic", "kind_of_order_is_decided_in_this_method": false}, "notes_on_the_results": {"notes": ["In the calculated order, spins are parallel out to 6.41 Å, and opposed in all of the Cr–Cr pairs at 6.64 Å and in all at 9.23 Å. The real crystal's pattern can be another.", "It isn't an altermagnet, since a translation takes one spin's atoms to the other's, which makes the two spins' bands the same at every k-point. None of the orders that were searched is one.", "The remaining notes are on the crystal's structure and ground state.", "The magnetic order is undecided, since the lowest states are too close to rank with confidence.", "The gap depends on the order: in r²SCAN+U and on the same k-points, another state, with a net moment of 3.0 μB per formula unit, has a gap that is 0.15 eV narrower."]}}